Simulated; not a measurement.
{"formula": "Ho2NiGe6", "space_group": "Amm2", "property": "electron–phonon coupling and superconductivity", "method": {"name": "Harmonic phonons and their coupling to the electrons by linear response in r²SCAN, without spin–orbit coupling, and then the isotropic Eliashberg equations, with an assumed μ* of 0.13, the conventional value (arXiv:cond-mat/9604124), which we take at the phonons' root mean square energy", "program": "our DFT code", "known_error": "In our tests on 39 superconductors it gave 0.3 to 5.5 times the measured transition temperature, and typically 1.3 times, on 20 its λ was typically 1.5 times the value inferred from experiment, and a few metals that hardly superconduct, or don't, got transitions of up to 12 K, but no crystal in those tests has 4f moments."}, "notes": ["The mesh of phonons stands for a supercell 12 Å wide. The electrons' smearing of 0.4 eV, with which the phonons were calculated, can hide a weak charge-density wave. For the sums over the Fermi surface, the phonons and their coupling were interpolated onto a much denser mesh.", "The 4f moments of Ho, which would break the pairs and could remove any transition, are left out.", "Our own script gets the gap at 0 K, which is Δ and not 2Δ, from the isotropic transition by Mitrović's fit, the coherence length from that gap, and the penetration depth from λ and the plasma energy, as means over directions for a crystal without defects.", "The remaining notes are on the crystal's structure and ground state.", "Ho is calculated as trivalent, with its 4f electrons held in the core, so their moment and levels are left out. Its PAW file is pslibrary's, regenerated with an added f projector that was set by agreement with VASP."], "caution": "Some of these results are doubtful; see the notes after them.", "values": {"electron_phonon_coupling_lambda": 0.49, "lambda_by_the_element_that_moves": {"Ho": 0.12, "Ni": 0.03, "Ge": 0.34}, "three_lowest_branches_share_of_lambda_percent": 29, "most_strongly_coupled_share_of_the_zone_that_gives_half_of_lambda_percent": 31, "superconducting_temperature_without_4f_moments_K": 0.84, "superconducting_temperature_at_other_mu_star_without_4f_moments_K": {"0.10": 1.5, "0.16": 0.42}, "superconducting_temperature_anisotropic_without_4f_moments_K": 1.3, "superconducting_temperature_by_mcmillans_formula_without_4f_moments_K": 0.95, "superconducting_temperature_by_allen_and_dynes_formula_without_4f_moments_K": 0.97, "superconducting_gap_without_4f_moments_meV": 0.13, "gap_spread_without_4f_moments_percent": 130, "london_penetration_depth_without_4f_moments_nm": 59, "coherence_length_without_4f_moments_nm": 840, "sommerfeld_coefficient_with_phonon_enhancement_mJ_per_K2_per_mol_of_formula_units": 6.6, "states_of_both_spins_at_fermi_level_per_eV_per_atom": 0.21, "plasma_energy_eV": 4.1, "root_mean_square_fermi_speed_1e6_m_per_s": 0.77, "coupling_weighted_logarithmic_mean_phonon_energy_meV": 12, "coupling_weighted_root_mean_square_phonon_energy_meV": 14, "lambda_times_mean_square_phonon_energy_meV2": 100, "phonon_energy_below_which_half_of_lambda_lies_meV": 12, "highest_phonon_energy_meV": 39}, "structure": {"cell": {"a": 4.024, "b": 3.956, "c": 21.283}, "sites": [["Ho", "2a", 0, 0, 0], ["Ho", "2a", 0, 0, 0.3345], ["Ni", "2b", 0.5, 0, 0.5572], ["Ge", "2a", 0, 0, 0.6135], ["Ge", "2a", 0, 0, 0.7295], ["Ge", "2b", 0.5, 0, 0.1141], ["Ge", "2b", 0.5, 0, 0.2307], ["Ge", "2b", 0.5, 0, 0.4501], ["Ge", "2b", 0.5, 0, 0.8768]], "relaxed_in": "r²SCAN", "starting_structure": "a calculated one from the Materials Project"}, "ground_state": {"method": "r²SCAN", "program": "our DFT code", "energy_above_hull_meV_per_atom": 20, "magnetic_order_without_4f_moments": "none"}, "notes_on_the_results": {"notes": ["The anisotropic transition temperature is from equations that let the gap vary over the Fermi surface, and follow the density of states away from the Fermi level. At a quarter of that temperature, the middle 90% of the states at the Fermi level have gaps of 0.03 to 0.24 meV, a spread of 130% of their mean.", "With an eighth of the points on the mesh for the Fermi surface, λ comes out 3% lower, and the transition 0.1 K lower. The full mesh's density of states is within 3% of the converged one. The phonons' own mesh wasn't refined. The phonons were calculated directly at none of the wavevectors that would double the primitive cell, so an instability there could be missed.", "A run warned that the anisotropic equations gave gaps of both signs. An assumed μ* can then stand for too little repulsion, so their transition temperature may be too high."]}, "run_times": {"this_property": ["Our DFT code, r²SCAN single point, 2 runs (9 atoms): 12 s (60 k-points) and 54 s (560 k-points) on 4 vCPUs (Intel Xeon).", "Our DFT code, r²SCAN relaxation (9 atoms, 240 k-points, 2 steps): 9 s on 16 vCPUs (Intel Xeon).", "Our DFT code, r²SCAN DFPT electron–phonon coupling with its ground state, Boltzmann resistivity and Eliashberg equations (9 atoms, 243 k-points, 9-point q-mesh, 4,608-point fine k- and q-mesh): 28 min on 60 vCPUs (AMD EPYC).", "Together these used 28 vCPU-hours."]}}